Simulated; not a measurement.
{"formula": "YFe2Si3", "space_group": "Cmcm", "property": "Bader charges", "method": {"name": "r²SCAN, with Bader's analysis of the density", "program": "our DFT code", "known_error": "In our tests on over 100 crystals, our DFT code's and VASP's mean charges of an element differed by 0.01 e in the median, and by about 0.3 e at most, in perchlorates, where our DFT code's match a calculation with all the electrons."}, "notes": ["Sites are numbered by element in the order of the structure's list, and are given only where an element's atoms differ by 0.05 e or more.", "A Bader charge is not an oxidation state: in a salt it's usually smaller, and in an alloy it also counts how the atoms share the space.", "Our own script averages the atoms' charges, and gives any maximum of the density on a bond between two like atoms of a non-metal or metalloid to those atoms.", "Electrons between the atoms, as in an electride, count as an atom's unless the density has a maximum there.", "The remaining notes are on the crystal's structure and ground state.", "r²SCAN puts the magnetic metals Cr, Fe and Co too low in energy beside many of their compounds, so one that has been made can seem unstable, most of all where that element is among its competing phases.", "r²SCAN can give a metal moments that are too large, or that the real one lacks, and can choose the wrong order."], "values": {"mean_charges_e": {"Y": 1.62, "Fe": -0.35, "Si": -0.31}, "charges_of_unlike_sites_e": {"Si1": -0.18, "Si2": -0.37}, "mean_basin_volumes_Å3": {"Y": 15.3, "Fe": 12.5, "Si": 15.5}}, "structure": {"cell": {"a": 9.495, "b": 7.397, "c": 4.943}, "sites": [["Y", "4c", 0, 0.1669, 0.25], ["Fe", "8e", 0.2983, 0, 0], ["Si", "4c", 0, 0.569, 0.25], ["Si", "8g", 0.1868, 0.7827, 0.25]], "relaxed_in": "r²SCAN", "starting_structure": "a calculated one from the Alexandria database"}, "ground_state": {"method": "r²SCAN", "program": "our DFT code", "energy_above_hull_meV_per_atom": 61, "magnetic_order": "antiferromagnetic"}, "run_times": {"this_property": ["Our DFT code, r²SCAN single point with Bader charges (12 atoms, 490 k-points, spin-polarised): 85 s on 16 vCPUs (Intel Xeon)."]}}